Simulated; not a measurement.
{"formula": "MgI2", "space_group": "P-3m1", "property": "relaxed structure and ground state", "method": {"name": "BEEF-vdW", "program": "VASP 6.6.1", "in_general": "The crystal is relaxed with density functional theory in VASP, a plane-wave PAW code, using BEEF-vdW, a nonlocal van der Waals functional that was trained on molecules, solids and surfaces, with spin. DFT starts from a learned potential's guess (PET-MAD or PET-OMat) where that lies near the starting structure, and from the starting structure too where the guess goes far. A few collinear magnetic orders are tried wherever a moment survives, and the relaxation keeps the starting symmetry unless such an order lowers it. All this is at 0 K, for perfectly ordered crystals, without zero-point energy, spin–orbit coupling or a Hubbard U. VASP gives the energies, forces and stresses, and our own optimiser moves the atoms and the cell, with the stress corrected for the finite cutoff.", "caveats": ["Spin–orbit coupling, which is left out, may narrow this gap. In our tests on 207 iodides, pooled over methods from PBE and r²SCAN to hybrids and G₀W₀, it took 0.2 eV off the gap in the median, and up to 0.5."]}, "structure": {"cell": {"a": 4.24, "c": 7.315}, "sites": [["Mg", "1a", 0, 0, 0], ["I", "2d", "1/3", "2/3", 0.2299]], "relaxed_in": "BEEF-vdW", "starting_structure": "a measured one from the Crystallography Open Database", "before_relaxation": {"space_group": "P-3m1", "cell": {"a": 4.154, "c": 6.862}, "sites": [["Mg", "1a", 0, 0, 0], ["I", "2d", "1/3", "2/3", 0.2424]]}}, "values": {"volume_Å3_per_atom": 37.97, "density_g_per_cm3": 4.05, "formation_energy_eV_per_atom": -1.07, "band_gap_eV": 3.69, "least_direct_gap_eV": 3.73, "magnetic_order": "none"}, "measured": ["Measured at 150 K: a = 4.154 Å and c = 6.862 Å (Brogan et al., Acta Crystallographica C, 2003; COD 2013551). The relaxed volume is 11.1% larger. In the measured cell, the relaxed fractional coordinates put every atom within 0.09 Å of its measured place."], "notes_on_the_results": {"notes": ["Relaxed MgI₂: space group P-3m1, 3 atoms in the primitive cell, 37.97 Å³ per atom, 4.05 g/cm³", "Neighbours: Mg has 6 I at 2.97 Å [MgI₆ octahedron]. I has 3 Mg at 2.97 Å.", "The strongest bonds, judged by their lengths, form layers, and the shortest contact between those is I–I at 4.65 Å.", "Formation energy: −1.070 eV per atom, from hcp Mg (space group P6_3/mmc) and solid I₂ (space group Cmce).", "Magnetism: no moments survive from a start with parallel spins.", "Band gap (BEEF-vdW): 3.69 eV, indirect, from Γ to a point near k = (0, 0.48, 0.34). The least direct gap is 3.73 eV, at Γ. Spin–orbit coupling, which is left out, may narrow this gap. In our tests on 207 iodides, pooled over methods from PBE and r²SCAN to hybrids and G₀W₀, it took 0.2 eV off the gap in the median, and up to 0.5. Here k is in the reciprocal axes of the conventional cell."]}, "run_times": {"this_calculation": ["VASP, BEEF-vdW single point (3 atoms, 75 k-points, spin-polarised, light settings): 16 s on 16 vCPUs (AMD EPYC).", "The learned potential PET-OMat, finite-difference Hessian to precondition DFT's relaxation, 2 runs (3 atoms): 7 to 8 s each on 4 vCPUs (AMD EPYC).", "VASP, BEEF-vdW relaxation, 2 runs (3 atoms, 3 steps): 40 s (75 k-points) and 76 s (196 k-points) on 16 vCPUs (AMD EPYC).", "VASP, BEEF-vdW single point with band energies (3 atoms, 108 k-points, bands at 100 k-points): 41 s on 16 vCPUs (AMD EPYC).", "Together these used 47 vCPU-minutes."]}}